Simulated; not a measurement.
{"formula": "MgCu4ZnIn2", "space_group": "P4/mmm", "property": "plasma frequency and Fermi velocity", "method": {"name": "r²SCAN", "program": "The DFT code and BoltzTraP2 26.3.1", "known_error": "In our tests on 28 metals, its plasma frequencies missed the measured ones by 13% in the median and were mostly too high, most of all in the magnets Fe and FeSn, at 1.7 and 2.6 times the measured."}, "notes": ["BoltzTraP2 interpolated the bands from 396 irreducible k-points. The sums over the Fermi surface are at 300 K, without spin–orbit coupling. The plasma frequency is Drude's, unscreened. All electrons are taken to have one mean free path λ, which isn't calculated. Correlations that make electrons heavier are left out."], "structure": {"cell": {"a": 4.385, "c": 6.263}, "sites": [["Mg", "1a", 0, 0, 0], ["Cu", "4i", 0, 0.5, 0.2627], ["Zn", "1d", 0.5, 0.5, 0.5], ["In", "1b", 0, 0, 0.5], ["In", "1c", 0.5, 0.5, 0]], "relaxed_in": "r²SCAN", "starting_structure": "a calculated one from the Open Quantum Materials Database"}, "values": {"plasma_frequency_eV": 7.67, "rms_fermi_velocity_1e5_m_per_s": 13.5, "resistivity_times_mean_free_path_1e-16_ohm_m2": 11.5, "lowest_plasma_frequency_eV": 7.2, "highest_plasma_frequency_eV": 7.9, "resistivity_times_mean_free_path_along_best_axis_1e-16_ohm_m2": 10.8, "resistivity_times_mean_free_path_along_worst_axis_1e-16_ohm_m2": 13.1}, "ground_state": {"method": "r²SCAN", "program": "dft", "energy_above_hull_meV_per_atom": 113, "magnetic_order": "none"}, "notes_on_the_results": {"notes": ["The plasma frequency is 7.90 eV in the ab plane and 7.20 along c, with a root mean square of 7.67. On their own k-mesh, these sums have 0.19 states per eV and atom at the Fermi level.", "The resistivity times λ is 10.8 × 10⁻¹⁶ Ω m² in the ab plane and 13.1 along c, with a harmonic mean of 11.5."]}, "run_times": {"this_property": ["r²SCAN single point with band energies, 2 runs (8 atoms, 392 k-points): 24 s (bands at 75 k-points) and 27 s (bands at 168 k-points) on 4 vCPUs (Intel Xeon).", "r²SCAN single point with band energies, 3 runs (8 atoms, 392 k-points): from 12 s to 16 s (both of those: bands at 320 k-points) on 16 vCPUs (Intel Xeon), summing to 42 s.", "BoltzTraP2, band interpolation and Boltzmann transport, 3 runs (8 atoms, 7 bands): from 9 s (75 irreducible k-points) to 12 s (396 irreducible k-points) on 4 vCPUs (AMD EPYC), summing to 31 s.", "Together these used 17 vCPU-minutes."]}}